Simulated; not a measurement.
{"formula": "Mg2Co2AgZn5", "space_group": "P4/mbm", "property": "vacancy", "of": {"defect": "Co vacancy", "charge": 0}, "method": {"name": "r²SCAN supercell, relaxed in a fixed cell", "program": "dft", "known_error": "In 25 pure metals the vacancy's energy was 0.3 eV from the measured one on average and up to 1.1 eV off; no alloy or metallic compound was checked, and of magnetic compounds only two oxides, whose O vacancies were 0.3 and 0.9 eV too high."}, "notes": ["It is in an antiferromagnetic supercell of 120 atoms that repeats every 12.0 Å.", "The remaining notes are on the crystal's structure and ground state.", "r²SCAN puts the magnetic metals Cr, Fe and Co too low in energy beside many of their compounds, so one that has been made can seem unstable, most of all where that element is among its competing phases.", "r²SCAN can give a metal moments that are too large, or that the real one lacks, and can choose the wrong order."], "caution": "The crystal's structure or ground state is in some doubt; see the notes after the results.", "structure": {"cell": {"a": 8.658, "c": 3.988}, "sites": [["Mg", "4g", 0.1831, 0.6831, 0], ["Co", "4g", 0.3939, 0.8939, 0], ["Ag", "2a", 0, 0, 0], ["Zn", "2c", 0, 0.5, 0.5], ["Zn", "8j", 0.0705, 0.2116, 0.5]], "relaxed_in": "r²SCAN", "starting_structure": "a calculated one from the Alexandria database"}, "values": {"formation_energy_with_its_atom_put_in_its_element_eV": -0.27, "the_same_with_no_atom_moved_eV": 0.19, "element_as": "ferromagnetic fcc Co (space group Fm-3m, lower in r²SCAN than its usual form)", "change_of_net_moment_muB": 1.6}, "ground_state": {"method": "r²SCAN", "program": "dft", "energy_above_hull_meV_per_atom": 140, "magnetic_order": "antiferromagnetic"}, "notes_on_the_results": {"notes": ["A magnetic order or a slight distortion makes its Co atoms unlike, and this is the cheapest that was calculated. Since its energy is below zero, the perfect crystal would give up some Co to the element.", "Relaxing moves the nearest atoms: 6 Zn by between 0.17 Å inwards and 0.14 Å outwards; 3 Mg by 0.13 to 0.25 Å inwards; 1 Co by 0.22 Å outwards.", "A learned potential (PET-OMat) gave DFT its first guesses, and found no other low minimum by pushing the atoms around this vacancy. Also relaxed: another Co, 0.02 eV higher (its largest move is Co's 0.21 Å).", "The remaining notes are on the crystal's structure and ground state.", "In its magnetic order, a distortion strains the crystal by up to 0.2%, which is averaged out in the structure that is given."]}, "run_times": {"this_property": ["Choice of a supercell: 1 s on 16 vCPUs (AMD EPYC).", "The learned potential PET-OMat, relaxations of a supercell with a vacancy (119 atoms, 2 defect positions): 63 s on 16 vCPUs (AMD EPYC).", "r²SCAN relaxation in a fixed cell, 3 runs (3×3×3 k-mesh, spin-polarised, 5 steps): from 5.3 min (119 atoms) to 14 min (120 atoms) on 16 vCPUs, summing to 32 min.", "r²SCAN single point, 6 runs (spin-polarised): from 33 s (40 atoms, 81 k-points) to 22 min (119 atoms, 96 k-points) on 16 vCPUs, summing to 68 min.", "Together these used 27 vCPU-hours.", "Its runs, timed or not, include those on the perfect crystal, but not any shared ones behind its element's energy."]}}